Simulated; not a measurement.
{"material": "amorphous SiO₂/largely crystalline HfO₂ with an oxide layer of Nb, at 3.6×10¹⁴ cations/cm²", "family": "thinner and thicker dipole layers between amorphous silica and largely crystalline hafnia", "design": {"dopant": "Nb", "codopant": null, "share": 50, "cations": 4}, "added_cations_1e14_per_cm2": {"Nb": 3.63}, "method": "Learned potentials made this structure. NEP89 quenched the two films, and PET-MAD relaxed them, and then, with every mass set to 25 u, melted the middle of the stack at 5000 K, held it at 3200 K for 4.5 ps, cooled it to 1400 K in 9 ps and then to 100 K, and relaxed it. r²SCAN at 500 eV (PAW, Γ point, dipole correction) then relaxed it for up to 12 steps, towards 0.12 eV/Å. Atoms tagged 0 stayed where the potentials put them, and those tagged 2 moved as one body. The undoped stacks' and crystalline oxides' values were calculated beforehand in the DFT code, with the same PAW files. A threshold shift is the vacuum step of a blank, which is the same stack with a layer of HfO₂, less this stack's. The blank's layer has as many cations as this one. What HSE06 adds to the blank is taken from a blank with eight. No cell was tested for whether bonds still join the silica to the hafnia.", "check_against_measurements": "At this dose the method failed its check. With La, Al and Y, mean shifts from the blank were 0.165 V off, where predicting no shift gives 0.166, though the three came out in the measured order. From the stack with no layer, which wasn't the check's zero, they were 0.05 V off. The measured values were interpolated or scaled from other doses, and the other elements and quantities are unchecked at this one. No measured shift was compared for Nb.", "limits": "There is no silicon channel, gate metal or fixed charge, and the layer was put at the interface by hand. The potentials have no explicit long-range electrostatics. PET-MAD's energies favour large dipoles more than r²SCAN's do, so it probably exaggerates differences between layers. The slab's free faces can set its gap. The melt's height is fixed by an assumed volume for each oxide, which the added thickness mostly repeats.", "note": "This is one small glass. Its step scatters from glass to glass by 0.6 to 1.2 V, depending on the layer, so only the mean of many is a prediction. A state's shares are as the DFT code divides it among the atoms, and another division would give other shares.", "zero_of_the_shifts": "The blank only adds HfO₂ to HfO₂, which should shift nothing, yet its vacuum step lies 0.21 ± 0.05 V from that of the stack with no layer, for an unknown cause. So the zero of these shifts is unsure by about that much, and those from the blank were mostly more negative than the measured ones.", "threshold_shift_of_all_cells_V": {"mean": -0.245, "standard_error": 0.067, "cells": 128, "mean_from_the_stack_with_no_layer": -0.032}, "r2SCAN": {"vacuum_step_hafnia_less_silica_eV": -1.251, "slab_gap_eV": 3.339, "highest_filled_state_shares": {"Si": 0.0, "O": 0.96, "Hf": 0.04, "Nb": 0.0}, "lowest_empty_state_shares": {"Si": 0.01, "O": 0.31, "Hf": 0.04, "Nb": 0.64}, "threshold_shift_V": -0.442, "largest_force_left_eV_per_angstrom": 0.081, "dopants": {"Nb": {"effective_coordination_number": 4.45, "oxygen_bond_angstrom": 1.901, "share_of_its_oxygens_on_Si": 0.41, "share_of_its_oxygens_on_Hf": 0.53}}, "Si_O_Si_bridges": 43, "oxygens_on_one_Si": 10, "O_O_bonds": 0}, "structure_from_the_learned_potentials": {"cell_angstrom": [10.5, 10.5, 28.0], "elements": "Si Si O O O Si O Si Si O O Si O O Si O O O O O O Si O O Si Si Si Si O O O Si O O O O Si O Si O O O O O Si O O O Si O O Si O Si O O Si O O O Si O Si O O O O O Si O Si O Hf O Hf O O O O O O O O O Hf Hf Hf Hf O O O O O O O Hf Hf Hf O O O O O Hf Hf O O O O Hf O Hf O O O Hf O Hf Hf O Hf O O Hf O O O O Hf Hf Hf O Hf O O O O O Hf O Hf O O O O O O O O Nb O O Nb O Nb O Nb O", "tags": "11010011101110000100101101000010011000100000001101111100010111110011101111111111112121212122211211222122222122221212212212121221212111212111122211111111111111", "positions_angstrom": [[8.461, 5.148, 13.083], [5.772, 7.59, 9.448], [6.332, 1.3, 5.088], [2.93, 5.13, 12.288], [5.314, 8.679, 8.295], [4.929, 1.329, 5.942], [4.351, 1.79, 10.841], [7.797, 3.823, 10.466], [7.29, 1.431, 15.834], [9.841, 3.925, 6.815], [6.43, 3.072, 10.888], [8.434, 0.029, 9.782], [0.645, 2.025, 11.535], [1.359, 10.039, 5.335], [8.41, 9.022, 7.282], [3.289, 8.158, 5.515], [5.456, 6.79, 6.311], [7.928, 5.1, 11.507], [3.045, 9.826, 7.528], [9.927, 9.384, 6.853], [4.549, 6.602, 9.906], [8.284, 3.799, 7.277], [2.026, 0.962, 9.758], [9.348, 3.741, 13.301], [10.483, 0.13, 5.98], [0.453, 7.071, 13.205], [7.74, 1.018, 5.862], [6.879, 6.454, 7.006], [4.402, 2.863, 6.022], [0.426, 1.409, 6.85], [9.85, 0.72, 9.476], [3.821, 6.833, 6.294], [3.861, 0.31, 5.251], [7.156, 0.228, 16.929], [7.274, 5.33, 14.182], [8.003, 7.577, 6.677], [0.567, 2.962, 7.241], [3.082, 6.84, 7.772], [0.595, 1.686, 9.9], [7.867, 2.301, 6.849], [8.279, 9.181, 8.874], [9.19, 0.723, 5.109], [6.716, 6.516, 8.625], [3.444, 5.372, 5.668], [4.472, 10.071, 8.301], [1.948, 3.514, 6.667], [7.032, 0.901, 9.678], [4.174, 10.079, 9.868], [2.856, 9.693, 5.897], [0.479, 5.118, 17.244], [8.961, 2.811, 10.937], [3.497, 5.823, 8.943], [6.357, 8.321, 10.799], [10.138, 3.235, 11.952], [8.104, 3.951, 8.868], [0.556, 2.949, 8.859], [3.469, 4.04, 6.617], [0.246, 8.656, 13.415], [7.447, 10.14, 6.644], [2.375, 9.176, 15.324], [5.968, 1.513, 10.836], [6.117, 0.313, 11.966], [1.707, 5.514, 11.291], [0.611, 10.42, 17.184], [3.98, 4.497, 8.122], [5.157, 0.792, 7.475], [2.189, 5.444, 9.781], [8.471, 9.955, 11.302], [3.253, 0.575, 10.746], [7.414, 4.981, 6.581], [6.988, 9.425, 11.825], [9.136, 9.062, 15.583], [7.636, 6.629, 18.736], [0.681, 7.888, 17.317], [7.477, 1.377, 18.8], [9.483, 7.839, 19.252], [9.234, 0.16, 18.885], [0.017, 0.569, 13.834], [8.016, 5.549, 16.867], [0.422, 2.628, 17.327], [9.263, 5.37, 19.088], [9.181, 2.703, 19.222], [2.341, 9.575, 22.903], [2.425, 3.92, 15.448], [2.339, 2.89, 21.378], [9.305, 4.013, 17.607], [5.839, 8.139, 21.384], [9.562, 9.122, 17.579], [4.09, 6.736, 20.898], [5.862, 2.585, 19.215], [9.341, 9.571, 22.908], [7.589, 9.258, 21.091], [2.339, 1.514, 22.85], [5.72, 5.833, 17.716], [5.85, 0.043, 19.082], [4.092, 0.225, 22.475], [2.386, 9.264, 17.306], [4.144, 1.318, 18.741], [2.34, 6.765, 22.853], [0.59, 9.258, 21.088], [0.592, 6.737, 20.897], [7.67, 8.306, 17.7], [0.589, 4.008, 21.085], [5.84, 2.891, 21.378], [7.591, 0.224, 22.476], [2.337, 4.323, 22.904], [7.588, 6.738, 20.897], [2.855, 1.24, 14.53], [4.088, 1.487, 20.894], [7.59, 5.474, 22.477], [0.592, 1.486, 20.892], [9.34, 2.89, 21.378], [5.828, 1.853, 15.313], [5.841, 4.319, 22.907], [5.818, 7.824, 19.292], [4.089, 5.474, 22.479], [7.591, 1.486, 20.893], [4.102, 6.677, 18.791], [0.59, 5.474, 22.476], [9.34, 6.761, 22.851], [0.576, 1.203, 18.765], [4.09, 4.009, 21.09], [2.566, 5.373, 18.633], [9.34, 8.14, 21.382], [2.35, 7.862, 19.243], [4.093, 9.261, 21.087], [9.34, 1.51, 22.846], [8.095, 0.934, 14.553], [2.341, 8.141, 21.381], [5.775, 9.19, 17.562], [0.591, 0.225, 22.474], [2.784, 10.348, 12.084], [1.777, 10.175, 13.786], [2.394, 0.175, 18.905], [5.839, 9.568, 22.912], [4.207, 0.018, 17.117], [9.34, 4.321, 22.905], [2.289, 2.666, 19.22], [2.065, 3.792, 17.506], [4.511, 5.963, 15.083], [0.649, 6.528, 18.77], [5.841, 1.509, 22.845], [7.59, 4.009, 21.088], [5.837, 6.76, 22.853], [4.073, 7.998, 17.327], [3.845, 2.713, 17.148], [1.134, 6.965, 11.724], [1.552, 6.365, 14.209], [0.448, 4.542, 11.486], [6.387, 6.088, 15.779], [7.917, 2.551, 16.868], [6.343, 7.828, 15.694], [4.03, 2.4, 15.207], [4.326, 3.622, 13.861], [3.1, 5.178, 14.193], [9.494, 6.381, 13.295], [9.065, 9.859, 14.003], [7.48, 8.913, 13.266]]}, "structure_after_r2SCAN": {"cell_angstrom": [10.5, 10.5, 28.0], "elements": "Si Si O O O Si O Si Si O O Si O O Si O O O O O O Si O O Si Si Si Si O O O Si O O O O Si O Si O O O O O Si O O O Si O O Si O Si O O Si O O O Si O Si O O O O O Si O Si O Hf O Hf O O O O O O O O O Hf Hf Hf Hf O O O O O O O Hf Hf Hf O O O O O Hf Hf O O O O Hf O Hf O O O Hf O Hf Hf O Hf O O Hf O O O O Hf Hf Hf O Hf O O O O O Hf O Hf O O O O O O O O Nb O O Nb O Nb O Nb O", "tags": "11010011101110000100101101000010011000100000001101111100010111110011101111111111112121212122211211222122222122221212212212121221212111212111122211111111111111", "positions_angstrom": [[8.379, 5.152, 13.063], [5.754, 7.579, 9.441], [6.332, 1.3, 5.088], [2.867, 5.249, 12.227], [5.314, 8.679, 8.295], [4.929, 1.329, 5.942], [4.3, 1.782, 10.819], [7.75, 3.815, 10.451], [7.11, 1.447, 15.813], [9.841, 3.925, 6.815], [6.377, 3.061, 10.84], [8.404, 0.025, 9.79], [0.607, 2.042, 11.53], [1.359, 10.039, 5.335], [8.41, 9.022, 7.282], [3.289, 8.158, 5.515], [5.456, 6.79, 6.311], [7.854, 5.09, 11.49], [3.045, 9.826, 7.528], [9.927, 9.384, 6.853], [4.532, 6.59, 9.901], [8.284, 3.799, 7.277], [1.982, 0.934, 9.753], [9.309, 3.775, 13.289], [10.483, 0.13, 5.98], [0.325, 7.105, 13.137], [7.74, 1.018, 5.862], [6.879, 6.454, 7.006], [4.402, 2.863, 6.022], [0.426, 1.409, 6.85], [9.811, 0.734, 9.487], [3.821, 6.833, 6.294], [3.861, 0.31, 5.251], [6.94, 0.233, 16.888], [7.194, 5.31, 14.165], [8.003, 7.577, 6.677], [0.567, 2.962, 7.241], [3.082, 6.84, 7.772], [0.569, 1.686, 9.899], [7.867, 2.301, 6.849], [8.279, 9.181, 8.874], [9.19, 0.723, 5.109], [6.716, 6.516, 8.625], [3.444, 5.372, 5.668], [4.472, 10.071, 8.301], [1.948, 3.514, 6.667], [6.994, 0.878, 9.668], [4.147, 10.069, 9.863], [2.856, 9.693, 5.897], [0.306, 5.092, 17.249], [8.905, 2.805, 10.949], [3.474, 5.819, 8.941], [6.327, 8.312, 10.791], [10.092, 3.252, 11.942], [8.104, 3.951, 8.868], [0.556, 2.949, 8.859], [3.469, 4.04, 6.617], [0.122, 8.69, 13.367], [7.447, 10.14, 6.644], [2.213, 9.202, 15.294], [5.917, 1.505, 10.807], [6.064, 0.32, 11.945], [1.62, 5.569, 11.241], [0.449, 10.399, 17.178], [3.98, 4.497, 8.122], [5.157, 0.792, 7.475], [2.129, 5.479, 9.737], [8.421, 9.958, 11.315], [3.212, 0.558, 10.737], [7.414, 4.981, 6.581], [6.928, 9.427, 11.819], [9.014, 9.094, 15.56], [7.479, 6.608, 18.713], [0.531, 7.858, 17.3], [7.311, 1.338, 18.779], [9.322, 7.791, 19.225], [9.052, 0.127, 18.845], [-0.1, 0.615, 13.825], [7.864, 5.54, 16.869], [0.259, 2.604, 17.301], [9.09, 5.329, 19.096], [9.025, 2.655, 19.211], [2.175, 9.507, 22.888], [2.325, 3.998, 15.45], [2.172, 2.823, 21.362], [9.144, 3.992, 17.611], [5.672, 8.072, 21.368], [9.41, 9.089, 17.558], [3.923, 6.669, 20.882], [5.697, 2.548, 19.195], [9.174, 9.503, 22.892], [7.422, 9.191, 21.075], [2.172, 1.447, 22.834], [5.548, 5.813, 17.65], [5.689, -0.004, 19.068], [3.925, 0.158, 22.459], [2.226, 9.251, 17.277], [3.977, 1.282, 18.716], [2.173, 6.698, 22.837], [0.423, 9.19, 21.072], [0.426, 6.67, 20.881], [7.511, 8.3, 17.694], [0.423, 3.941, 21.069], [5.673, 2.824, 21.362], [7.424, 0.156, 22.46], [2.171, 4.256, 22.889], [7.421, 6.671, 20.881], [2.673, 1.281, 14.53], [3.922, 1.42, 20.878], [7.423, 5.407, 22.461], [0.425, 1.419, 20.876], [9.173, 2.823, 21.362], [5.666, 1.924, 15.284], [5.674, 4.252, 22.891], [5.659, 7.769, 19.27], [3.923, 5.407, 22.463], [7.424, 1.419, 20.878], [3.942, 6.649, 18.765], [0.424, 5.406, 22.46], [9.174, 6.694, 22.835], [0.405, 1.182, 18.742], [3.923, 3.941, 21.074], [2.42, 5.344, 18.59], [9.173, 8.073, 21.366], [2.194, 7.816, 19.231], [3.926, 9.193, 21.071], [9.173, 1.443, 22.831], [7.947, 0.964, 14.542], [2.174, 8.073, 21.365], [5.612, 9.164, 17.533], [0.424, 0.158, 22.458], [2.736, 10.345, 12.081], [1.652, 10.195, 13.748], [2.23, 0.144, 18.883], [5.672, 9.501, 22.896], [4.046, -0.004, 17.1], [9.174, 4.254, 22.889], [2.116, 2.634, 19.2], [1.899, 3.768, 17.481], [4.396, 6.004, 15.002], [0.496, 6.498, 18.752], [5.674, 1.441, 22.829], [7.424, 3.941, 21.072], [5.67, 6.692, 22.837], [3.906, 7.978, 17.306], [3.664, 2.684, 17.127], [0.987, 7.004, 11.646], [1.41, 6.387, 14.14], [0.403, 4.551, 11.461], [6.255, 6.07, 15.74], [7.76, 2.536, 16.861], [6.22, 7.809, 15.682], [3.856, 2.448, 15.174], [4.128, 3.636, 13.785], [2.982, 5.23, 14.133], [9.367, 6.422, 13.24], [8.948, 9.908, 13.986], [7.374, 8.921, 13.27]]}, "run_times": ["melt and quench of 2 cells with the learned potential PET-MAD, 64 runs (158 atoms): 1,985 to 5,702 s each on 4 vCPUs (AMD EPYC, Intel Xeon).", "r²SCAN relaxation, 128 runs (158 atoms): 85 to 743 s each on 16 vCPUs (AMD EPYC, Intel Xeon).", "HSE06 single point, 4 runs (158 atoms): 402 to 542 s each on 16 vCPUs (AMD EPYC)."]}